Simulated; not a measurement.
{"formula": "Hf2Sn", "space_group": "Pnma", "property": "plasma frequency and Fermi velocity", "method": {"name": "r²SCAN", "program": "Our DFT code and BoltzTraP2 26.3.1", "known_error": "In our tests on 28 metals, its plasma frequencies missed the measured ones by 13% in the median and were mostly too high, most of all in the magnets Fe and FeSn, at 1.7 and 2.6 times the measured."}, "notes": ["BoltzTraP2 interpolated the bands from 2422 irreducible k-points. The sums over the Fermi surface are at 300 K, without spin–orbit coupling. The plasma frequency is Drude's, unscreened. All electrons are taken to have one mean free path λ, which isn't calculated. Correlations that make electrons heavier are left out."], "caution": "The crystal's structure or ground state is in some doubt; see the notes after the results.", "values": {"plasma_frequency_eV": 2.2, "rms_fermi_velocity_1e5_m_per_s": 2.52, "resistivity_times_mean_free_path_1e-16_ohm_m2": 27.7, "lowest_plasma_frequency_eV": 1.87, "highest_plasma_frequency_eV": 2.52, "resistivity_times_mean_free_path_along_best_axis_1e-16_ohm_m2": 22.1, "resistivity_times_mean_free_path_along_worst_axis_1e-16_ohm_m2": 35.4}, "structure": {"cell": {"a": 5.895, "b": 4.789, "c": 9.137}, "sites": [["Hf", "4c", 0.1165, 0.25, 0.1987], ["Hf", "4c", 0.1483, 0.25, 0.5357], ["Sn", "4c", 0.1661, 0.25, 0.8675]], "relaxed_in": "r²SCAN", "starting_structure": "a calculated one from the Alexandria database"}, "ground_state": {"method": "r²SCAN", "program": "our DFT code", "energy_above_hull_meV_per_atom": 28, "magnetic_order": "none"}, "notes_on_the_results": {"notes": ["The plasma frequency is 2.52 eV along b, 2.15 along c and 1.87 along a, with a root mean square of 2.20. On their own k-mesh, these sums have 0.62 states per eV and atom at the Fermi level.", "The resistivity times λ is 22.1 × 10⁻¹⁶ Ω m² along b, 28.8 along c and 35.4 along a, with a harmonic mean of 27.7.", "The remaining notes are on the crystal's structure and ground state.", "Only estimates put some other structures of this formula higher, so one may still be lower. They rest partly on a stored DFT result in ABINIT's r²SCAN, shifted by a fit to the scale of our DFT code's r²SCAN, and partly on a structure that a learned potential relaxed, and DFT didn't."]}, "run_times": {"this_property": ["Our DFT code, r²SCAN single point with band energies, 7 runs (12 atoms, 180 k-points): from 39 s (bands at 66 k-points) to 2.3 min (bands at 320 k-points) on 4 vCPUs, summing to 8.4 min.", "Our DFT code, r²SCAN single point with band energies, 3 runs (12 atoms, 180 k-points): from 46 s (bands at 940 k-points) to 1.7 min (bands at 1,211 k-points) on 16 vCPUs (AMD EPYC), summing to 3.7 min.", "BoltzTraP2, band interpolation and Boltzmann transport, 5 runs (12 atoms, 7 bands): from 3 s (66 irreducible k-points) to 43 s (2,422 irreducible k-points) on 4 vCPUs (Intel Xeon), summing to 62 s.", "Together these used 96 vCPU-minutes."]}}